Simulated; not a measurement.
{"formula": "La3ZnAlS7", "space_group": "P6_3", "property": "point defect", "of": {"defect": "Cr on Zn's site"}, "method": {"name": "r²SCAN supercell at one k-point, searched from several starting structures in PBEsol, corrected for its size, and set against HSE06's band edges", "program": "VASP 6.6.1, with our DFT code for the band edges and the permittivity, and pydefect 0.10.1 for the correction", "known_error": "Twenty-nine levels of Ti to Cu, nearly all in tetrahedral semiconductors, were 0.2 eV from measured ones on average, but both in gaps of over 3.5 eV were 0.8 too high; formation energies were 0.5 eV off for Schottky and Frenkel pairs, nearly all in halides, and a like calculation of neutral oxygen vacancies was 0.8 eV off."}, "notes": ["Charges from +4 to −2 were calculated, in a supercell of 48 atoms whose images lie 10.3 Å apart. There, at one mean-value k-point, away from Γ, VASP relaxed 42 defect structures with PBEsol, and then, with r²SCAN, the best at each charge that the defect held. A relaxation stops, often at its first step in the second functional, once it is predicted to gain under 4 meV more in the first or 8 meV in the second, and that gain is counted. One that runs out of steps may have up to 50 meV left. The size correction (after Kumagai and Oba) uses a static permittivity of 14.9 to 16.4 by axis.", "The remaining notes are on the crystal's structure and ground state.", "The gap in r²SCAN is typically 20 to 30% too narrow, by our tests."], "caution": "Some of these results are doubtful; see the notes after them.", "structure": {"cell": {"a": 10.277, "c": 6.118}, "sites": [["La", "6c", 0.1377, 0.3752, 0], ["Zn", "2a", 0, 0, 0.0635], ["Al", "2b", "1/3", "2/3", 0.4189], ["S", "2b", "1/3", "2/3", 0.7827], ["S", "6c", 0.0927, 0.2486, 0.5334], ["S", "6c", 0.1037, 0.5831, 0.2723]], "relaxed_in": "r²SCAN", "starting_structure": "a calculated one from the Materials Project"}, "values": {"host_band_gap_eV": 3.31, "stable_charges": [1, -1, -2], "further_charges_may_be_stable": true, "transition_levels": [{"charges": "+1/-1", "above_valence_band_eV": 2.16, "below_conduction_band_eV": 1.15}, {"charges": "-1/-2", "above_valence_band_eV": 3.03, "below_conduction_band_eV": 0.28}], "formation_energy_with_fermi_level_at_valence_band_top_eV": {"+2": -1.57, "+1": -1.58, "0": 0.59, "-1": 2.73, "-2": 5.77}, "formation_energy_with_fermi_level_in_mid_gap_eV": 0.07, "growth_for_these_energies": {"favours_the_defect": "most", "chemical_potentials_from_elements_at_0_K_eV": {"Cr": -0.36, "Zn": -0.36}, "in_equilibrium_with": ["the phases into which the crystal would decompose, in its place", "solid La₂S₃ from the Materials Project", "solid ZnS from the Materials Project", "solid La₉Al₅S₂₁ from the Materials Project", "solid La₃AlCrS₇ from the Materials Project"]}, "unpaired_electrons": {"+1": 3, "-1": 5, "-2": 4}, "capture_of_a_carrier": {"charge_before": -1, "captures": "hole", "zero_phonon_line_eV": 2.14, "relaxation_energy_eV": 0.72, "mean_phonon_energy_meV": 19, "huang_rhys_factor": 37.7, "classical_barrier_to_nonradiative_capture_eV": 0.7, "emission_peak_if_radiative_eV": 1.42, "emission_width_at_300_K_eV": 0.47}}, "ground_state": {"method": "r²SCAN", "program": "our DFT code", "energy_above_hull_meV_per_atom": 7, "magnetic_order": "none"}, "notes_on_the_results": {"notes": ["Aligned by the mean electrostatic potential, HSE06's valence-band top lies 0.37 eV below r²SCAN's, and its conduction-band bottom 0.20 eV above r²SCAN's, whose gap is 2.73 eV with the supercell's settings. Unless it is said below, a deep level stays put while those edges move, so its depth changes by that edge's shift.", "The level (+1/−1) takes more than one electron at once, but there the charge 0 lies 0.01 eV higher, so near that a negative U isn't shown.", "At a charge of +1, with three unpaired electrons and 94% of the atoms' spin on one Cr, it has 6 S at 2.42 to 2.50 Å, where Zn had 3 S at 2.24 Å, and lies 1.4 Å off the site, and 3 Zn atoms have moved 1.2 to 1.3 Å off their sites. At a charge of −1, with five unpaired electrons and 90% of the atoms' spin on one Cr, it has 3 S at 2.36 Å, where Zn had 3 S at 2.24 Å. At a charge of −2, with four unpaired electrons and 85% of the atoms' spin on one Cr, it has 3 S at 2.34 Å and 2 Zn at 2.54 to 2.73 Å, where Zn had 3 S at 2.24 Å.", "These energies put the crystal 7 meV per atom above its competing phases of other formulas, which is within the functional's error, so it is taken as level with them, which narrows the chemical potentials' range or fixes them.", "At a charge of −1 the defect can capture a hole from the valence-band top, which frees 2.14 eV. The atoms then move, by 7.5 amu^½ Å in mass-weighted distance, and give 0.72 eV to phonons, so the emission peaks at 1.42 eV. Of that relaxation, 0.18 eV is the correction for the cell's size, mostly for the ions' polarisation beyond it. The motion and its forces are only those within the cell. By the forces that set off that motion, the phonons' mean energy is 19 meV, and so the Huang–Rhys factor is 38. That makes the band 0.28 eV wide at half its height in the cold, and 0.47 eV at 300 K. The two states' parabolas cross 0.70 eV up, which is the classical barrier to capture without light. Any error in HSE06's gap passes into these energies. This capture is at the level (0/−1), 2.14 eV above the valence-band top and 1.17 eV below the conduction-band bottom. That isn't among the levels above, since the state at a charge of 0 misses being stable by 0.01 eV where it comes nearest. In that state, with four unpaired electrons and 94% of the atoms' spin on one Cr, it has 4 S at 2.38 to 2.57 Å and 1 Zn at 2.75 Å, where Zn had 3 S at 2.24 Å, and lies 0.9 Å off the site. Stiff modes rule the phonons' mean energy, so the Huang–Rhys factor is a lower bound. This isn't the light of a transition within Cr's own d or f shells, which wasn't calculated. In our tests in GaN, this method's emission peaks were 0.15 to 0.9 eV too low.", "At a charge of +2 at least one starting structure didn't settle, or rearranged the whole cell, and is left out. Where Cr has a partly filled d or f shell, its levels are less sure, since r²SCAN misplaces such a shell. At a charge of +4 a state with four unpaired electrons lay lowest in PBEsol, but had some of its charge in a band. So the one that was kept, with no unpaired electrons, may be an excited state, and that charge more stable than it seems. Much of the conduction-band bottom lies on La, whose 4f levels r²SCAN misplaces, so the defect's levels are less sure than usual. That near the conduction-band bottom, and at so high a charge, (−1/−2) may not lie in the gap at all, given the error of the correction for the cell's size.", "These numbers aren't settled, and are only for information. With the Fermi level at the valence-band top, the formation energy came out at −1.30 eV at a charge of +3.", "With the Fermi level at the valence-band top, the formation energy is −0.48 eV at a charge of +4. By these runs that charge is never stable, and in a larger cell the defect may not keep it.", "With the Fermi level less than 1.58 eV above the valence-band top, or less than 0.58 eV below the conduction-band bottom, its energy is below zero, so it would form until it had pushed the Fermi level back.", "By this method, the last electron at a charge of −2 is bound hardly more deeply, if at all, than one that traps itself in the perfect crystal, which gains 0.34 eV with its self-interaction avoided. So it may belong or pass to the host, and that charge may not be stable. Only the nearest neighbours are listed, so longer bonds may be left out. HSE06 often makes so wide a gap too narrow, by a few tenths of an eV or, in the widest, by over 2 eV, so levels may lie further from one edge or both than is given, and one just inside the true gap may be missed. The edges' error also passes into the formation energies of charged states, and of those with a shallow or localised carrier.", "The remaining notes are on the crystal's structure and ground state.", "The crystal's relaxation moved far from the starting structure."]}, "run_times": {"this_property": ["Our DFT code, r²SCAN single point (24 atoms, 36 k-points): 20 s on 4 vCPUs (AMD EPYC).", "Our DFT code, HSE06 single point with band energies (24 atoms, 36 k-points, bands at 4 k-points): 4.5 min on 32 vCPUs (AMD EPYC).", "Our DFT code, r²SCAN single point with band energies (24 atoms, 45 k-points, bands at 4 k-points): 27 s on 4 vCPUs (AMD EPYC).", "Our DFT code, r²SCAN DFPT Γ-point phonons, permittivity and Born charges with their ground state (24 atoms, 45 k-points, further k-points of its own for the field's response): 2.3 min on 16 vCPUs (AMD EPYC).", "pydefect, finite-size charge corrections, 43 runs: 2 to 4 s each on 4 vCPUs, summing to 1.9 min.", "Its runs, timed or not, include those on the perfect crystal, and any on an element, but not those behind its hull of competing phases."]}}